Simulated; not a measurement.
{"formula": "Na2Sc2NpSe6", "space_group": "C2/m", "property": "Bader charges", "method": {"name": "r²SCAN+rVV10, with Bader's analysis of the density", "program": "our DFT code", "known_error": "In our tests on over 100 crystals, our DFT code's and VASP's mean charges of an element differed by 0.01 e in the median, and by about 0.3 e at most, in perchlorates, where our DFT code's match a calculation with all the electrons."}, "notes": ["A Bader charge is not an oxidation state: in a salt it's usually smaller, and in an alloy it also counts how the atoms share the space.", "Our own script averages the atoms' charges, and gives any maximum of the density on a bond between two like atoms of a non-metal or metalloid to those atoms.", "The values leave out spin–orbit coupling.", "The remaining notes are on the crystal's structure and ground state.", "A partly filled 5f shell has several states in r²SCAN, and a calculation can end in one that is up to 0.1 eV per atom above the lowest, with another gap and another ranking of the magnetic orders.", "The ground state's moments on neptunium are the spins alone, without the orbital moments that spin–orbit coupling brings. The real moments on neptunium, and their order, may be quite different, or they may vanish.", "r²SCAN puts the filled 5f levels of neptunium too high and the empty ones too low, so the real gap may be much wider than r²SCAN's.", "r²SCAN+rVV10 can choose the wrong magnetic order, or give one to a crystal that really has none."], "values": {"mean_charges_e": {"Na": 0.86, "Sc": 1.81, "Np": 1.9, "Se": -1.21}, "mean_basin_volumes_Å3": {"Na": 9.5, "Sc": 10.8, "Np": 19.8, "Se": 36.4}}, "structure": {"cell": {"a": 6.839, "b": 11.917, "c": 7.24, "beta": 108.26}, "sites": [["Na", "4g", 0, 0.1646, 0], ["Sc", "4h", 0, 0.333, 0.5], ["Np", "2c", 0, 0, 0.5], ["Se", "4i", 0.2701, 0, 0.2765], ["Se", "8j", 0.2446, 0.1716, 0.7231]], "relaxed_in": "r²SCAN+rVV10", "starting_structure": "a calculated one from the Alexandria database"}, "ground_state": {"method": "r²SCAN+rVV10", "program": "our DFT code", "energy_above_hull_meV_per_atom": 31, "magnetic_order": "antiferromagnetic"}, "run_times": {"this_property": ["Our DFT code, r²SCAN+rVV10 single point with Bader charges (22 atoms, 80 k-points, spin-polarised): 3.2 min on 16 vCPUs (Intel Xeon)."]}}